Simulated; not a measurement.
{"material": "amorphous Ta₁₆Ti₁₂Te₇₂ oxide", "family": "optical oxide films and glasses", "design": {"base": "Te", "second": "Ta", "second_percent": 16, "third": "Ti", "third_percent": 12, "fourth": null, "fourth_percent": 0}, "nominal_atomic_percent": {"O": 67.53, "Ta": 5.19, "Te": 23.38, "Ti": 3.9}, "method": "One cell of this glass, which learned potentials quenched from the melt and DFT then relaxed. One cell's values scatter about the glass's. Springs kept the hot anions from pairing. So fast a quench leaves more disorder than a real glass has, and the composition may really crystallise or unmix. VASP then calculated the cells in r²SCAN+rVV10 at one k-point, without spin. A cell counts as relaxed if no force is over 0.15 eV/Å. A learned potential proposes how the ions follow a strain or a field, and directions in which it slides are pinned. That can leave one cell's modulus a fifth too high. The moduli are Voigt's averages, an upper bound. Neighbours are counted within 1.32 times the cation's usual distance to its three nearest anions, and their means are over the cations. The mean bond length averages each kind of bond's median. The formation energy is from the elements' crystals and molecules, whose runs had their own cutoff and k-meshes, with no correction. The electrons' responses are plain r²SCAN's. The spectrum is of independent electrons on a finer mesh, with the empty bands raised by HSE06's shift. Tauc's line is fitted where α is 30,000 to 200,000 per cm, and no gap is given where it ends well below the cells' lowest transitions. The index is at 633 nm, from ε∞ in a finite field, with that spectrum's dispersion.", "check_against_measurements": {"summary": "Against measurements on dense films and bulk glasses of oxides and oxynitrides, this method's mean error, and its root-mean-square error in a change, were: density 1% low and 5% (45 cases); Young's modulus 18% low and 21% (29 cases); index 1% high and 3% (34 cases); dielectric constant κ 3% low and 37% (76 cases); Tauc gap 13% low and 23% (31 cases, and 1 with no value). Over amorphous materials of all sorts, they were 1% high and 2% for 50 bond lengths, and 1% high and 13% for 53 coordination numbers. No formation energy or thermal conductivity was compared.", "properties": {"density": {"bar": "met", "least_change_taken_as_resolved": "12%"}, "Young's modulus": {"bar": "missed, with an error in a change of 21% (23% among films), against a bar of 11% and 64% for predicting no change", "least_change_taken_as_resolved": "26%"}, "refractive index": {"bar": "missed, with an error in a change of 4.1% among films, against a bar of 3.5% and 19% for predicting no change", "least_change_taken_as_resolved": "7%"}, "dielectric constant κ": {"bar": "missed, with an error in a change of 37% (45% among films), against a bar of 15% and 90% for predicting no change", "least_change_taken_as_resolved": "57%"}, "Tauc gap": {"bar": "missed, with an error in a change of 23%, against a bar of 9% and 39% for predicting no change", "least_change_taken_as_resolved": "26%"}, "mean bond length": {"bar": "missed, with an error in a change of 2.7% among films, against a bar of 2% and 22% for predicting no change", "least_change_taken_as_resolved": "4%"}, "mean coordination number": {"bar": "missed, with an error in a change of 13% (15% among films), against a bar of 10% and 69% for predicting no change", "least_change_taken_as_resolved": "17%"}}}, "atoms_in_the_cell": {"O": 66, "Ta": 4, "Te": 24, "Ti": 4}, "density_g_per_cm3": 5.756, "youngs_modulus_gpa": 60.037, "mean_coordination": 4.562, "mean_bond_length_angstrom": 1.963, "formation_energy_ev_per_atom": -1.64, "static_dielectric_constant": 28.542, "refractive_index": 2.238, "tauc_gap_ev": 3.629, "bulk_modulus_gpa": 44.059, "shear_modulus_gpa": 23.583, "electronic_dielectric_constant": 4.717, "hse06_gap_between_levels_at_gamma_ev": 3.792, "failures": [], "structure_from_the_learned_potential": {"cubic_cell_side_angstrom": 11.218, "positions_angstrom": {"O": [[1.721, 5.599, 10.305], [2.405, 5.347, 6.21], [1.114, 2.302, 3.08], [9.592, 7.748, 2.655], [2.661, 1.495, 10.123], [7.188, 10.57, 1.058], [10.026, 1.585, 1.548], [4.479, 11.091, 0.044], [5.451, 8.582, 0.6], [10.385, 6.336, 10.42], [7.555, 3.451, 5.611], [5.589, 6.914, 5.561], [3.546, 10.75, 8.335], [10.256, 3.084, 6.139], [8.393, 3.451, 10.927], [10.021, 9.119, 0.144], [3.089, 7.549, 0.18], [6.937, 8.526, 2.926], [3.477, 5.012, 1.06], [3.625, 3.246, 2.87], [7.384, 7.771, 7.624], [5.05, 2.428, 0.61], [7.879, 7.574, 0.467], [10.381, 1.391, 8.166], [3.801, 3.805, 9.766], [5.469, 8.955, 9.304], [10.398, 0.936, 4.304], [7.788, 10.076, 9.707], [9.799, 4.44, 8.755], [11.009, 3.765, 0.195], [4.61, 7.428, 2.946], [0.197, 6.059, 7.951], [8.77, 9.042, 4.731], [3.001, 8.092, 5.004], [0.534, 7.516, 1.191], [1.095, 10.965, 8.736], [4.977, 9.066, 6.721], [5.863, 4.644, 3.966], [10.026, 3.677, 3.277], [6.236, 2.944, 9.403], [5.807, 1.382, 5.44], [6.061, 5.236, 11.154], [9.307, 5.413, 1.45], [10.879, 5.837, 4.714], [5.438, 4.665, 6.9], [1.815, 9.896, 0.173], [1.02, 3.238, 8.938], [0.233, 8.308, 4.459], [9.966, 9.028, 8.581], [8.448, 0.99, 6.196], [2.807, 7.315, 8.247], [7.038, 10.972, 3.867], [7.616, 3.27, 2.148], [3.719, 0.108, 5.948], [2.499, 0.737, 1.783], [5.773, 0.491, 9.45], [3.585, 3.055, 5.369], [9.748, 7.648, 6.489], [1.316, 4.824, 2.753], [1.919, 9.647, 2.964], [8.084, 6.243, 4.459], [5.736, 2.104, 3.163], [4.423, 1.963, 7.888], [8.468, 5.262, 6.878], [10.538, 10.392, 6.393], [1.271, 1.032, 6.373]], "Ta": [[6.082, 10.11, 10.706], [9.704, 7.147, 0.823], [9.361, 3.505, 1.434], [4.517, 1.957, 10.118]], "Te": [[0.292, 4.101, 4.357], [5.143, 0.164, 7.416], [5.689, 3.734, 2.087], [7.59, 1.658, 4.589], [1.409, 8.065, 10.79], [9.472, 6.449, 8.144], [4.156, 1.612, 4.257], [2.083, 10.632, 7.046], [1.631, 6.935, 6.86], [0.108, 0.718, 2.68], [3.641, 5.641, 10.479], [1.675, 7.838, 3.414], [5.533, 7.657, 7.879], [8.132, 9.995, 2.685], [4.882, 8.412, 4.61], [3.788, 3.838, 7.137], [3.243, 10.305, 1.44], [7.18, 4.449, 9.887], [0.743, 1.471, 9.612], [8.896, 9.429, 6.651], [2.19, 3.512, 1.654], [8.763, 3.33, 7.267], [6.231, 7.237, 1.638], [9.633, 10.273, 9.945]], "Ti": [[9.61, 7.259, 4.412], [6.748, 5.287, 5.294], [10.583, 1.022, 6.333], [0.15, 4.652, 9.891]]}}, "structure_relaxed_by_dft": {"cubic_cell_side_angstrom": 11.324, "positions_angstrom": {"O": [[1.728, 5.601, 10.419], [2.411, 5.363, 6.28], [1.074, 2.305, 3.115], [9.75, 7.686, 2.664], [2.686, 1.528, 10.233], [7.193, 10.705, 1.147], [10.105, 1.613, 1.587], [4.522, 11.228, 0.07], [5.528, 8.693, 0.553], [10.501, 6.374, 10.516], [7.646, 3.509, 5.705], [5.679, 6.958, 5.514], [3.573, 10.838, 8.411], [10.323, 3.114, 6.211], [8.487, 3.314, 10.97], [10.115, 9.155, 0.058], [3.09, 7.579, 0.2], [7.034, 8.622, 2.954], [3.442, 5.003, 1.097], [3.603, 3.238, 2.932], [7.435, 7.836, 7.693], [5.141, 2.459, 0.592], [7.969, 7.713, 0.53], [10.451, 1.403, 8.224], [3.816, 3.844, 9.88], [5.592, 9.157, 9.362], [10.412, 1.007, 4.345], [7.877, 10.316, 9.897], [9.907, 4.531, 8.821], [11.066, 3.792, 0.182], [4.691, 7.59, 2.956], [0.209, 6.137, 8.019], [8.947, 9.103, 4.721], [3.065, 8.143, 5.015], [0.519, 7.592, 1.156], [1.142, 11.19, 8.768], [4.986, 9.057, 6.803], [6.084, 4.658, 3.953], [10.101, 3.77, 3.241], [6.244, 2.994, 9.461], [5.845, 1.448, 5.478], [6.213, 5.139, 0.05], [9.289, 5.43, 1.316], [10.97, 5.852, 4.782], [5.474, 4.733, 6.909], [1.861, 9.972, 0.17], [1.0, 3.255, 9.028], [0.311, 8.309, 4.507], [9.963, 9.157, 8.633], [8.494, 1.052, 6.26], [2.88, 7.184, 8.377], [7.173, 11.085, 3.95], [7.646, 3.27, 2.076], [3.718, 0.142, 6.054], [2.51, 0.729, 1.815], [5.793, 0.522, 9.542], [3.666, 3.108, 5.422], [9.849, 7.726, 6.546], [1.305, 4.832, 2.809], [1.96, 9.681, 2.966], [8.217, 6.313, 4.533], [5.75, 2.108, 3.153], [4.44, 1.97, 7.975], [8.58, 5.327, 6.947], [10.59, 10.503, 6.436], [1.229, 1.008, 6.371]], "Ta": [[6.143, 10.279, 10.847], [9.791, 7.212, 0.81], [9.424, 3.537, 1.397], [4.561, 1.999, 10.218]], "Te": [[0.234, 4.129, 4.374], [5.143, 0.198, 7.524], [5.77, 3.745, 2.082], [7.633, 1.71, 4.685], [1.437, 8.151, 10.915], [9.582, 6.504, 8.202], [4.205, 1.68, 4.278], [2.115, 10.773, 7.089], [1.695, 6.956, 6.978], [0.032, 0.755, 2.758], [3.62, 5.638, 10.632], [1.752, 7.886, 3.452], [5.615, 7.776, 8.045], [8.194, 10.116, 2.726], [4.948, 8.483, 4.684], [3.844, 3.905, 7.168], [3.255, 10.421, 1.461], [7.272, 4.409, 10.035], [0.802, 1.51, 9.732], [8.997, 9.497, 6.654], [2.187, 3.514, 1.724], [8.84, 3.392, 7.33], [6.282, 7.391, 1.654], [9.731, 10.377, 10.027]], "Ti": [[9.75, 7.308, 4.442], [6.846, 5.373, 5.322], [10.656, 1.051, 6.442], [0.125, 4.7, 9.996]]}}, "run_times": ["melt and quench on the learned potential PET-MAD-S 1.6 (with VASP's single points, to correct its pressure), 6 runs (98 to 102 atoms): 6,769 to 11,610 s each on 4 vCPUs (AMD EPYC).", "r²SCAN+rVV10 relaxation in VASP, 6 runs (98 to 102 atoms): 432 to 1,337 s each on 16 vCPUs (AMD EPYC, Intel Xeon).", "r²SCAN response to a field in VASP, 3 runs (98 to 102 atoms): 1,851 to 3,119 s each on 16 vCPUs (AMD EPYC, Intel Xeon).", "r²SCAN+rVV10 force constants in VASP, 3 runs (98 to 102 atoms): 459 to 730 s each on 16 vCPUs (AMD EPYC, Intel Xeon).", "r²SCAN+rVV10 elastic constants in VASP, 6 runs (98 to 102 atoms): 709 to 1,509 s each on 16 vCPUs (AMD EPYC).", "HSE06 levels in VASP, 4 runs (98 to 102 atoms): 252 to 368 s each on 16 vCPUs (AMD EPYC, Intel Xeon).", "r²SCAN optical spectrum in VASP, 4 runs (98 to 102 atoms): 421 to 833 s each on 16 vCPUs (AMD EPYC, Intel Xeon).", "r²SCAN response to a field in VASP, with no result: 3,905 s on 16 vCPUs (Intel Xeon)."]}